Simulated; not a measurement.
{"series": "surface segregation, as the dopant changes (its sublattice: cation sites; crystal: GaN; face: (000-1)-2×2 with metal adatoms; cover: none)", "what_changes": "the dopant", "about": "These values are gathered from the members' own records, and the series may have further members that aren't given here. A pair of members is compared in the methods that have both. The methods disagree on it if two put it in opposite orders, each by more than any stated margin, and it's otherwise too close to tell if one is within that margin. Signs are counted likewise. A percentage is null where the mean size is within the margin. Agreement between methods doesn't show that they're right.", "quantities": [{"quantity": "the segregation energy from a deep layer to the lowest site in the outermost layer of the atoms that it replaces, with any cover left in place, in eV", "methods_and_checks": ["Plane-wave PAW DFT on slabs in the DFT code, with no zero-point terms. The structures were relaxed with r²SCAN+rVV10, and any other method is a single point on those. This sort of step missed our check against measurements. Against 6 measured segregation enthalpies on Si(001) and Ge(001), r²SCAN+rVV10 was off by 0.29 eV on average (53% of their mean size), and too low in 4. On the same structures the error was 0.30 eV (53%) in HSE06-D3(BJ), 0.26 eV (47%) in rev-vdW-DF2, 0.28 eV (51%) in RPBE. Of 9 differences over 0.3 eV between those cases, r²SCAN+rVV10 had the right sign in 8, and was off by 0.39 eV (72%) on average. The references are all one laboratory's, from growth that may not have reached equilibrium, and no compound was checked. RPBE has no dispersion term, so can put a state that dispersion binds, as it does a large adsorbed molecule, far too high. The methods' agreement is therefore also counted without it. "], "members": [{"member": "Al", "r²SCAN+rVV10": 0.3, "HSE06-D3(BJ)": 0.27, "rev-vdW-DF2": 0.41, "RPBE": 0.45, "ωB97M-V": 0.16}, {"member": "B", "r²SCAN+rVV10": -0.68, "HSE06-D3(BJ)": -0.87, "rev-vdW-DF2": -0.3, "RPBE": -0.37}, {"member": "Be", "note": "Its own record lists a doubt. The program warned of one of its states in HSE06-D3(BJ).", "r²SCAN+rVV10": -1.76, "HSE06-D3(BJ)": -2.39, "rev-vdW-DF2": -1.19, "RPBE": -1.18}, {"member": "Ca", "note": "Its own record lists a doubt.", "r²SCAN+rVV10": -4.56, "HSE06-D3(BJ)": -4.83, "rev-vdW-DF2": -4.07, "RPBE": -4.13}, {"member": "Ge", "note": "Its own record lists a doubt. Its deep reference's carrier is trapped far from the dopant, so the value depends on that depth.", "r²SCAN+rVV10": 0.09, "HSE06-D3(BJ)": 0.26, "rev-vdW-DF2": -0.01, "RPBE": 0.02}, {"member": "In", "r²SCAN+rVV10": -1.07, "HSE06-D3(BJ)": -0.88, "rev-vdW-DF2": -1.18, "RPBE": -1.24}, {"member": "Mg", "note": "Its own record lists a doubt. The program warned of one of its states in HSE06-D3(BJ).", "r²SCAN+rVV10": -2.36, "HSE06-D3(BJ)": -2.83, "rev-vdW-DF2": -1.94, "RPBE": -1.84}, {"member": "Sc", "r²SCAN+rVV10": -1.67, "HSE06-D3(BJ)": -1.57, "rev-vdW-DF2": -1.55, "RPBE": -1.57, "ωB97M-V": -1.78}, {"member": "Si", "note": "Its own record lists a doubt. Its deep reference's carrier is trapped far from the dopant, so the value depends on that depth.", "r²SCAN+rVV10": 1.42, "HSE06-D3(BJ)": 1.52, "rev-vdW-DF2": 1.5, "RPBE": 1.45}, {"member": "Sn", "note": "Its own record lists a doubt. Its deep reference's carrier is trapped far from the dopant, so the value depends on that depth.", "r²SCAN+rVV10": -1.33, "HSE06-D3(BJ)": -0.95, "rev-vdW-DF2": -1.53, "RPBE": -1.53}, {"member": "Y", "r²SCAN+rVV10": -2.75, "HSE06-D3(BJ)": -2.64, "rev-vdW-DF2": -2.6, "RPBE": -2.71}, {"member": "Zn", "note": "Its own record lists a doubt.", "r²SCAN+rVV10": -1.83, "HSE06-D3(BJ)": -2.46, "rev-vdW-DF2": -1.5, "RPBE": -1.55}], "agreement": {"margin": 0.03, "all methods but RPBE": {"on_each_member's_sign": {"agree": 11, "disagree": 0, "too_close_to_tell": 1}, "on_each_pair's_order": {"agree": 57, "disagree": 4, "too_close_to_tell": 5}}, "all methods": {"on_each_member's_sign": {"agree": 11, "disagree": 0, "too_close_to_tell": 1}, "on_each_pair's_order": {"agree": 57, "disagree": 5, "too_close_to_tell": 4}}, "HSE06-D3(BJ) against r²SCAN+rVV10": {"on_each_member's_sign": {"agree": 12, "disagree": 0}, "on_each_pair's_order": {"agree": 63, "disagree": 1, "too_close_to_tell": 2}, "mean_difference": -0.0975, "mean_absolute_difference_as_percent_of_the_mean_size": 16.5, "mean_absolute_difference_in_changes_between_members_as_percent_of_their_mean_size": 21.8}, "rev-vdW-DF2 against r²SCAN+rVV10": {"on_each_member's_sign": {"agree": 11, "disagree": 0, "too_close_to_tell": 1}, "on_each_pair's_order": {"agree": 60, "disagree": 3, "too_close_to_tell": 3}, "mean_difference": 0.187, "mean_absolute_difference_as_percent_of_the_mean_size": 15.4, "mean_absolute_difference_in_changes_between_members_as_percent_of_their_mean_size": 16.6}, "ωB97M-V against r²SCAN+rVV10": {"on_each_member's_sign": {"agree": 2, "disagree": 0}, "on_each_pair's_order": {"agree": 1, "disagree": 0}, "mean_difference": -0.125, "mean_absolute_difference_as_percent_of_the_mean_size": 12.7, "mean_absolute_difference_in_changes_between_members_as_percent_of_their_mean_size": 1.5}, "RPBE against r²SCAN+rVV10": {"on_each_member's_sign": {"agree": 11, "disagree": 0, "too_close_to_tell": 1}, "on_each_pair's_order": {"agree": 61, "disagree": 3, "too_close_to_tell": 2}, "mean_difference": 0.167, "mean_absolute_difference_as_percent_of_the_mean_size": 14.5, "mean_absolute_difference_in_changes_between_members_as_percent_of_their_mean_size": 17.3}}}, {"quantity": "the segregation energy from a deep layer to the lowest site in the second outermost layer of the atoms that it replaces, with any cover left in place, in eV", "methods_and_checks": ["Plane-wave PAW DFT on slabs in the DFT code, with no zero-point terms. The structures were relaxed with r²SCAN+rVV10, and any other method is a single point on those. This sort of step missed our check against measurements. Against 6 measured segregation enthalpies on Si(001) and Ge(001), r²SCAN+rVV10 was off by 0.29 eV on average (53% of their mean size), and too low in 4. On the same structures the error was 0.30 eV (53%) in HSE06-D3(BJ), 0.26 eV (47%) in rev-vdW-DF2, 0.28 eV (51%) in RPBE. Of 9 differences over 0.3 eV between those cases, r²SCAN+rVV10 had the right sign in 8, and was off by 0.39 eV (72%) on average. The references are all one laboratory's, from growth that may not have reached equilibrium, and no compound was checked. RPBE has no dispersion term, so can put a state that dispersion binds, as it does a large adsorbed molecule, far too high. The methods' agreement is therefore also counted without it. "], "members": [{"member": "Al", "r²SCAN+rVV10": -0.04, "HSE06-D3(BJ)": -0.05, "rev-vdW-DF2": -0.02, "RPBE": -0.01}, {"member": "B", "r²SCAN+rVV10": -0.83, "HSE06-D3(BJ)": -0.92, "rev-vdW-DF2": -0.75, "RPBE": -0.71}, {"member": "Be", "note": "Its own record lists a doubt. The program warned of one of its states in HSE06-D3(BJ).", "r²SCAN+rVV10": -1.2, "HSE06-D3(BJ)": -1.74, "rev-vdW-DF2": -0.85, "RPBE": -0.84}, {"member": "Ca", "note": "Its own record lists a doubt.", "r²SCAN+rVV10": -2.87, "HSE06-D3(BJ)": -3.26, "rev-vdW-DF2": -2.42, "RPBE": -2.47}, {"member": "Ge", "note": "Its own record lists a doubt. Its deep reference's carrier is trapped far from the dopant, so the value depends on that depth.", "r²SCAN+rVV10": -0.62, "HSE06-D3(BJ)": -0.6, "rev-vdW-DF2": -0.64, "RPBE": -0.66}, {"member": "In", "r²SCAN+rVV10": -1.12, "HSE06-D3(BJ)": -1.13, "rev-vdW-DF2": -1.01, "RPBE": -1.01}, {"member": "Mg", "note": "Its own record lists a doubt. The program warned of one of its states in HSE06-D3(BJ).", "r²SCAN+rVV10": -1.54, "HSE06-D3(BJ)": -2.01, "rev-vdW-DF2": -1.18, "RPBE": -1.18}, {"member": "Sc", "r²SCAN+rVV10": -1.34, "HSE06-D3(BJ)": -1.33, "rev-vdW-DF2": -1.2, "RPBE": -1.21, "ωB97M-V": -1.5}, {"member": "Si", "note": "Its own record lists a doubt. Its deep reference's carrier is trapped far from the dopant, so the value depends on that depth.", "r²SCAN+rVV10": -0.84, "HSE06-D3(BJ)": -0.82, "rev-vdW-DF2": -0.83, "RPBE": -0.84}, {"member": "Sn", "note": "Its own record lists a doubt. Its deep reference's carrier is trapped far from the dopant, so the value depends on that depth.", "r²SCAN+rVV10": -0.7, "HSE06-D3(BJ)": -0.58, "rev-vdW-DF2": -0.7, "RPBE": -0.69}, {"member": "Y", "r²SCAN+rVV10": -2.31, "HSE06-D3(BJ)": -2.31, "rev-vdW-DF2": -2.11, "RPBE": -2.13, "ωB97M-V": -2.54}, {"member": "Zn", "note": "Its own record lists a doubt.", "r²SCAN+rVV10": -0.97, "HSE06-D3(BJ)": -1.49, "rev-vdW-DF2": -0.69, "RPBE": -0.74}], "agreement": {"margin": 0.03, "all methods but RPBE": {"on_each_member's_sign": {"agree": 11, "disagree": 0, "too_close_to_tell": 1}, "on_each_pair's_order": {"agree": 55, "disagree": 7, "too_close_to_tell": 4}}, "all methods": {"on_each_member's_sign": {"agree": 11, "disagree": 0, "too_close_to_tell": 1}, "on_each_pair's_order": {"agree": 54, "disagree": 7, "too_close_to_tell": 5}}, "HSE06-D3(BJ) against r²SCAN+rVV10": {"on_each_member's_sign": {"agree": 12, "disagree": 0}, "on_each_pair's_order": {"agree": 61, "disagree": 3, "too_close_to_tell": 2}, "mean_difference": -0.155, "mean_absolute_difference_as_percent_of_the_mean_size": 15.3, "mean_absolute_difference_in_changes_between_members_as_percent_of_their_mean_size": 31.8}, "rev-vdW-DF2 against r²SCAN+rVV10": {"on_each_member's_sign": {"agree": 11, "disagree": 0, "too_close_to_tell": 1}, "on_each_pair's_order": {"agree": 59, "disagree": 3, "too_close_to_tell": 4}, "mean_difference": 0.165, "mean_absolute_difference_as_percent_of_the_mean_size": 14.0, "mean_absolute_difference_in_changes_between_members_as_percent_of_their_mean_size": 22.3}, "ωB97M-V against r²SCAN+rVV10": {"on_each_member's_sign": {"agree": 2, "disagree": 0}, "on_each_pair's_order": {"agree": 1, "disagree": 0}, "mean_difference": -0.195, "mean_absolute_difference_as_percent_of_the_mean_size": 10.7, "mean_absolute_difference_in_changes_between_members_as_percent_of_their_mean_size": 7.2}, "RPBE against r²SCAN+rVV10": {"on_each_member's_sign": {"agree": 11, "disagree": 0, "too_close_to_tell": 1}, "on_each_pair's_order": {"agree": 58, "disagree": 2, "too_close_to_tell": 6}, "mean_difference": 0.158, "mean_absolute_difference_as_percent_of_the_mean_size": 13.7, "mean_absolute_difference_in_changes_between_members_as_percent_of_their_mean_size": 21.0}}}]}